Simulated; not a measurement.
{"formula": "CeBiPuO2", "space_group": "I4mm", "property": "magnetic ordering temperature, exchange couplings and magnons", "method": {"name": "r²SCAN linear response, with a classical Monte Carlo", "program": "The DFT code and UppASD 6.0.2", "known_error": "Our tests had too few crystals with such spins to give its error, but a weak ferromagnet's temperature can be over ten times too high."}, "notes": ["These values belong to the calculated collinear order, which may well not be the real one, and another order would have others.", "Because of the f moments of Ce and Pu, none of the figures below is given as a value.", "The spins are turned slightly, with all the electrons free to relax, and the energy is mapped on E = −Σ J e·e over pairs of unit vectors, so a positive J favours parallel spins.", "The response is on a k-mesh of 560 points, with 112 empty bands and a smearing of 0.1 eV.", "The Curie–Weiss temperature is much rougher than an ordering temperature, and can have the wrong sign where couplings compete.", "The remaining notes are on the crystal's structure and ground state.", "r²SCAN leaves the 4f electron of trivalent Ce at the Fermi level, which can make an insulator a metal. A partly filled 4f shell has several states in r²SCAN, and a calculation can end in one that is up to 0.1 eV per atom above the lowest.", "A partly filled 5f shell has several states in r²SCAN, and a calculation can end in one that is up to 0.1 eV per atom above the lowest, with another gap and another ranking of the magnetic orders. In our tests, r²SCAN's volumes for metals with moments on plutonium ran from 6% too small to 10% too large.", "The ground state's moments on plutonium are the spins alone, without the orbital moments that spin–orbit coupling brings. The real moments on plutonium, and their order, may be quite different, and in many such metals they vanish.", "DFT can miss strong correlation in the 5f bands of plutonium, so the real states at the Fermi level may be quite different.", "Without a U, r²SCAN can turn an insulating oxide or halide with moments into a metal.", "r²SCAN can give a metal moments that are too large, or that the real one lacks, and can choose the wrong order."], "caution": "Some of these results are doubtful; see the notes after them.", "structure": {"cell": {"a": 3.986, "c": 13.412}, "sites": [["Ce", "2a", 0, 0, 0], ["Bi", "2a", 0, 0, 0.3366], ["Pu", "2a", 0, 0, 0.6797], ["O", "4b", 0, 0.5, 0.0898]], "relaxed_in": "r²SCAN", "starting_structure": "a calculated one from the Alexandria database"}, "values": {"curie_temperature_K": null}, "ground_state": {"method": "r²SCAN", "program": "dft", "energy_above_hull_meV_per_atom": 0, "magnetic_order": "ferromagnetic", "kind_of_order_is_decided_in_this_method": false}, "notes_on_the_results": {"notes": ["An oxide or a halide without a gap is often a false metal, whose couplings can be far from the real crystal's.", "In this calculation it is a metal. Its spins are Ce 0.83 and Pu 4.91 μB, with what they induce around them. Spin–orbit coupling is left out, and the functional describes the f moments of Ce and Pu badly, so what follows may be far from the truth.", "The chief couplings in meV, each with the first atom's number of such neighbours: Ce–Pu +4.1 (2 at 3.71 Å), +3.0 (2 at 3.71 Å), +8.8 (1 at 4.30 Å), +1.2 (3 at 5.86 Å), +0.6 (1 at 5.86 Å); Ce–Ce +1.4 (2 at 3.99 Å), +1.0 (2 at 3.99 Å); Pu–Pu +7.6 (4 at 3.99 Å), +1.4 (4 at 5.64 Å).", "All of one atom's couplings add up to: Ce +33.0, Pu +64.7 meV. The model fades them out between 7 and 14 Å, and each sum is of the faded ones, though the chief couplings are given whole.", "In the model this order is stable against every small turn, so no spiral, canting or other order lies lower.", "In a classical Monte Carlo (UppASD) it orders at 158 K, against 206 K in mean field. Pairs with the small moments of Ce carry 63% of the couplings. Such moments change their size as they turn, which the model leaves out, so the temperatures are rough. The Curie–Weiss temperature is +178 K.", "Magnons, by UppASD's linear spin-wave theory without anisotropy: their band is 89 meV wide, and the stiffness D of ħω = Dq² is 107 meV Å², the geometric mean of three principal values that run from 96 to 130. That is an exchange stiffness A of 2.3 pJ/m. The higher magnons would be broadened by the electrons' spin flips.", "The remaining notes are on the crystal's structure and ground state.", "The magnetic order is undecided, since an order that lay near or below parallel spins in rougher runs has no final run on this structure.", "A distortion to a lower symmetry strains the crystal by up to 0.9% and shifts atoms by up to 0.05 Å, which is averaged out in the structure that is given."]}, "run_times": {"this_property": ["r²SCAN single point (10 atoms, 80 k-points, spin-polarised, light settings): 3.2 min on 4 vCPUs (Intel Xeon).", "r²SCAN single point with exchange couplings (10 atoms, 560 k-points, spin-polarised): 91 min on 16 vCPUs (Intel Xeon).", "UppASD, classical Heisenberg Monte Carlo temperature scan with the model's ground state and spin waves (4 spins and 428 couplings per cell, supercells of some thousands of spins): 21 s on 16 vCPUs (Intel Xeon).", "Together these used 25 vCPU-hours."]}}